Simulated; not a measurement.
{"formula": "Sr3Au2Ge2", "space_group": "C2/m", "property": "Bader charges", "method": {"name": "r²SCAN, with Bader's analysis of the density", "program": "our DFT code", "known_error": "In our tests on over 100 crystals, our DFT code's and VASP's mean charges of an element differed by 0.01 e in the median, and by about 0.3 e at most, in perchlorates, where our DFT code's match a calculation with all the electrons."}, "notes": ["Sites are numbered by element in the order of the structure's list, and are given only where an element's atoms differ by 0.05 e or more.", "A Bader charge is not an oxidation state: in a salt it's usually smaller, and in an alloy it also counts how the atoms share the space.", "Our own script averages the atoms' charges, and gives any maximum of the density on a bond between two like atoms of a non-metal or metalloid to those atoms.", "Electrons between the atoms, as in an electride, count as an atom's unless the density has a maximum there.", "The values leave out spin–orbit coupling."], "structure": {"cell": {"a": 11.362, "b": 4.689, "c": 7.79, "beta": 109.88}, "sites": [["Sr", "2a", 0, 0, 0], ["Sr", "4i", 0.1781, 0, 0.6437], ["Au", "4i", 0.3196, 0, 0.0805], ["Ge", "4i", 0.4676, 0, 0.6417]], "relaxed_in": "r²SCAN", "starting_structure": "a calculated one from the Alexandria database"}, "values": {"mean_charges_e": {"Sr": 1.38, "Au": -0.97, "Ge": -1.11}, "charges_of_unlike_sites_e": {"Sr1": 1.44, "Sr2": 1.35}, "mean_basin_volumes_Å3": {"Sr": 20.6, "Au": 30.9, "Ge": 35.7}}, "ground_state": {"method": "r²SCAN", "program": "our DFT code", "energy_above_hull_meV_per_atom": 30, "magnetic_order": "none"}, "run_times": {"this_property": ["Our DFT code, r²SCAN single point with Bader charges (7 atoms, 480 k-points): 11 s on 16 vCPUs (AMD EPYC)."]}}